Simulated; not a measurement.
{"material": "amorphous Ge₃₄Te₄₅S₂₁", "family": "selector and phase-change alloys", "design": {"base": "Te", "second": "Ge", "second_percent": 34, "third": "S", "third_percent": 21, "fourth": null, "fourth_percent": 0}, "nominal_atomic_percent": {"Ge": 34.0, "S": 21.0, "Te": 45.0}, "method": "One cell of this glass, which learned potentials quenched from the melt and DFT then relaxed. One cell's values scatter about the glass's. The melts were cooled under a load, which was chosen to bring six trial glasses near their measured densities. So fast a quench leaves more disorder than a real glass has, and the composition may really crystallise or unmix. VASP then calculated the cells in r²SCAN+rVV10 at one k-point, without spin. A cell counts as relaxed if no force is over 0.15 eV/Å. A learned potential proposes how the ions follow a strain or a field, and directions in which it slides are pinned. That can leave one cell's modulus a fifth too high. The moduli are Voigt's averages, an upper bound. Neighbours are counted within 0.4 Å of the sum of their covalent radii but not across four-membered rings, and their means are over the atoms. The mean bond length averages each kind of bond's median. The formation energy is from the elements' crystals and molecules, whose runs had their own cutoff and k-meshes, with no correction. The electrons' responses are plain r²SCAN's. The spectrum is of independent electrons on a finer mesh, with the empty bands raised by HSE06's shift. Tauc's line is fitted where α is 100,000 to 400,000 per cm. The index is at 1550 nm, from that spectrum alone. The index leaves out the defects' absorption, below the Tauc gap or under 0.25 eV in r²SCAN. A nearly gapless cell's index can be a fifth from the others'.", "check_against_measurements": {"summary": "Against measurements on chalcogenide films and glasses, this method's mean error, and its root-mean-square error in a change, were: density 3% low and 4% (32 cases, and 1 with no value); Young's modulus 14% low and 20% (32 cases); index 7% high and 11% (18 cases); dielectric constant κ 4% high and 24% (8 cases, and 2 with no value); Tauc gap 22% low and 29% (27 cases). Over amorphous materials of all sorts, they were 1% high and 2% for 50 bond lengths, and 1% high and 13% for 53 coordination numbers. Between like materials the Tauc gap did no better than predicting no change. There were too few cases to judge dielectric constant κ. No formation energy or thermal conductivity was compared.", "properties": {"density": {"bar": "met", "least_change_taken_as_resolved": "10%"}, "Young's modulus": {"bar": "missed, with an error in a change of 20%, against a bar of 13% and 44% for predicting no change", "least_change_taken_as_resolved": "22%"}, "refractive index": {"bar": "missed, with an error in a change of 11%, against a bar of 3.5% and 22% for predicting no change", "least_change_taken_as_resolved": "13%"}, "mean bond length": {"bar": "missed, with an error in a change of 2.7% among films, against a bar of 2% and 22% for predicting no change", "least_change_taken_as_resolved": "4%"}, "mean coordination number": {"bar": "missed, with an error in a change of 13% (15% among films), against a bar of 10% and 69% for predicting no change", "least_change_taken_as_resolved": "17%"}}, "failed": {"Tauc gap, between like materials": "an error in a change of 29%, against a bar of 9% and 24% for predicting no change"}}, "atoms_in_the_cell": {"Ge": 34, "S": 21, "Te": 45}, "density_g_per_cm3": 4.786, "youngs_modulus_gpa": 25.344, "mean_coordination": 2.7, "mean_bond_length_angstrom": 2.543, "formation_energy_ev_per_atom": -0.044, "static_dielectric_constant": 20.678, "refractive_index": 3.915, "tauc_gap_ev": 0.619, "bulk_modulus_gpa": 16.582, "shear_modulus_gpa": 10.176, "electronic_dielectric_constant": 12.374, "hse06_gap_between_levels_at_gamma_ev": 0.664, "failures": [], "structure_from_the_learned_potential": {"cubic_cell_side_angstrom": 14.532, "positions_angstrom": {"Ge": [[13.417, 6.98, 2.605], [4.936, 6.12, 1.476], [7.232, 13.225, 1.747], [8.492, 12.555, 8.955], [2.26, 6.266, 12.103], [5.957, 12.353, 9.309], [2.815, 8.337, 5.73], [11.041, 5.764, 10.792], [8.008, 10.123, 6.231], [13.297, 2.05, 10.082], [11.54, 6.651, 14.267], [11.855, 11.644, 14.116], [2.707, 6.167, 4.505], [12.895, 13.895, 2.822], [0.078, 10.57, 3.002], [14.158, 3.623, 12.795], [13.584, 0.702, 6.574], [11.701, 0.995, 1.43], [4.629, 3.214, 3.715], [1.228, 3.142, 5.242], [1.039, 12.145, 13.086], [4.693, 9.294, 8.565], [9.347, 1.361, 1.942], [0.735, 9.084, 7.164], [10.743, 4.346, 2.582], [5.399, 7.193, 13.814], [1.751, 11.516, 4.663], [5.315, 9.676, 1.616], [9.675, 7.523, 4.429], [0.125, 14.178, 14.229], [5.124, 4.211, 11.236], [1.85, 1.299, 10.861], [6.511, 1.348, 9.452], [8.902, 8.119, 2.031]], "S": [[0.838, 5.338, 5.439], [13.723, 2.262, 4.995], [8.725, 12.34, 6.787], [0.891, 11.306, 6.742], [5.625, 2.042, 11.418], [3.593, 7.973, 12.717], [14.292, 0.173, 10.737], [11.783, 8.203, 1.443], [4.467, 4.913, 5.186], [5.007, 11.263, 7.588], [8.813, 14.078, 3.077], [12.252, 1.652, 8.158], [4.688, 7.837, 6.878], [0.448, 14.031, 1.951], [0.497, 3.464, 10.493], [10.199, 9.31, 5.661], [5.128, 14.333, 8.632], [3.289, 4.318, 12.541], [9.432, 2.849, 3.592], [6.556, 9.035, 14.179], [3.396, 10.016, 4.361]], "Te": [[10.551, 11.631, 10.417], [12.56, 11.869, 8.575], [4.697, 4.942, 8.768], [2.248, 2.552, 2.958], [10.466, 8.186, 12.355], [13.608, 10.521, 12.539], [12.316, 13.342, 5.34], [13.664, 8.797, 4.604], [9.532, 10.505, 13.832], [7.297, 10.939, 2.881], [12.034, 14.394, 13.601], [8.06, 1.788, 14.247], [2.219, 9.245, 9.624], [6.972, 5.452, 12.598], [11.62, 3.209, 11.772], [6.234, 7.564, 3.196], [2.975, 13.776, 4.834], [6.563, 3.126, 7.556], [8.687, 8.688, 8.457], [9.232, 5.583, 0.882], [6.599, 8.787, 10.267], [8.029, 5.972, 5.779], [1.831, 1.588, 13.701], [14.37, 6.279, 13.123], [1.497, 14.383, 7.31], [8.099, 13.581, 13.801], [4.043, 14.25, 13.845], [12.856, 3.307, 1.361], [9.785, 4.421, 7.428], [12.107, 11.437, 2.24], [1.176, 9.287, 1.08], [8.86, 0.436, 9.926], [2.378, 6.198, 1.923], [4.946, 0.005, 2.259], [12.836, 9.067, 8.48], [2.473, 2.438, 7.442], [11.749, 5.784, 4.498], [1.999, 6.471, 9.47], [5.753, 3.701, 1.416], [8.61, 4.998, 9.933], [12.178, 5.684, 8.348], [2.311, 12.67, 10.824], [5.926, 1.255, 4.764], [2.817, 11.492, 0.347], [4.824, 11.558, 11.545]]}}, "structure_relaxed_by_dft": {"cubic_cell_side_angstrom": 14.554, "positions_angstrom": {"Ge": [[13.473, 6.893, 2.565], [4.833, 6.1, 1.454], [7.167, 13.227, 1.806], [8.617, 12.718, 8.805], [2.21, 6.34, 12.207], [6.167, 12.348, 9.228], [2.854, 8.341, 5.718], [11.041, 5.832, 10.788], [8.356, 9.942, 6.474], [13.24, 2.179, 10.069], [11.587, 6.711, 14.302], [11.96, 11.656, 14.21], [2.669, 6.167, 4.487], [12.981, 13.934, 2.952], [0.132, 10.584, 2.966], [14.234, 3.634, 12.647], [13.529, 0.664, 6.642], [11.786, 0.972, 1.503], [4.582, 3.176, 3.714], [1.183, 3.07, 5.222], [1.113, 12.162, 13.0], [4.684, 9.296, 8.506], [9.421, 1.306, 1.991], [0.736, 8.785, 7.052], [10.764, 4.324, 2.605], [5.335, 7.205, 13.846], [1.748, 11.44, 4.711], [5.258, 9.722, 1.658], [9.644, 7.597, 4.279], [0.244, 14.095, 14.299], [5.031, 4.234, 11.281], [1.845, 1.028, 10.813], [6.427, 1.427, 9.413], [8.63, 8.052, 1.95]], "S": [[0.793, 5.281, 5.417], [13.698, 2.142, 4.968], [8.933, 12.314, 6.672], [0.842, 11.092, 6.72], [5.545, 2.065, 11.406], [3.527, 8.064, 12.823], [14.182, 0.279, 10.718], [11.945, 8.241, 1.426], [4.408, 4.875, 5.181], [5.051, 11.282, 7.569], [8.824, 14.043, 3.095], [12.18, 1.71, 8.147], [4.747, 7.794, 6.867], [0.503, 13.898, 2.002], [0.233, 3.766, 10.315], [10.281, 9.543, 5.154], [5.105, 14.294, 8.743], [3.245, 4.382, 12.646], [9.424, 2.849, 3.607], [6.526, 9.025, 14.271], [3.487, 10.056, 4.391]], "Te": [[10.652, 12.181, 10.452], [12.573, 11.835, 8.586], [4.579, 5.068, 8.863], [2.216, 2.393, 2.956], [10.478, 8.283, 12.432], [13.658, 10.557, 12.562], [12.334, 13.255, 5.448], [13.794, 8.73, 4.552], [9.632, 10.541, 13.932], [7.313, 10.936, 2.907], [12.158, 14.384, 13.687], [8.132, 1.786, 14.329], [2.273, 9.383, 9.65], [6.917, 5.477, 12.605], [11.577, 3.247, 11.832], [6.12, 7.566, 3.208], [2.84, 13.789, 4.942], [6.392, 3.256, 7.538], [9.505, 8.981, 8.84], [9.28, 5.56, 0.85], [6.513, 8.827, 10.308], [8.014, 6.311, 5.929], [1.997, 1.441, 13.685], [14.369, 6.276, 13.304], [1.417, 14.283, 7.383], [8.008, 13.624, 13.856], [4.298, 14.258, 13.81], [12.92, 3.292, 1.446], [9.675, 4.488, 7.39], [12.097, 11.51, 2.322], [1.287, 9.331, 1.068], [8.831, 0.626, 9.761], [2.296, 6.053, 1.91], [4.888, 14.544, 2.267], [12.199, 8.976, 8.292], [2.304, 2.338, 7.515], [11.695, 5.831, 4.495], [1.898, 6.651, 9.59], [5.763, 3.71, 1.443], [8.577, 5.119, 9.916], [12.099, 5.653, 8.326], [2.412, 12.897, 10.89], [5.839, 1.227, 4.84], [2.878, 11.455, 0.265], [5.67, 11.153, 11.517]]}}, "run_times": ["melt and quench on a learned NEP in LAMMPS, and an anneal on PET-MAD-S 1.6, 6 runs (100 atoms): 1,249 to 1,639 s each on 4 vCPUs (AMD EPYC).", "r²SCAN+rVV10 relaxation in VASP, 6 runs (100 atoms): 633 to 3,570 s each on 16 vCPUs (AMD EPYC).", "r²SCAN response to a field in VASP, 4 runs (100 atoms): 1,752 to 4,206 s each on 16 vCPUs (AMD EPYC, Intel Xeon).", "r²SCAN+rVV10 force constants in VASP, 4 runs (100 atoms): 494 to 887 s each on 16 vCPUs (AMD EPYC, Intel Xeon).", "r²SCAN+rVV10 elastic constants in VASP, 6 runs (100 atoms): 910 to 1,746 s each on 16 vCPUs (AMD EPYC, Intel Xeon).", "HSE06 levels in VASP, 4 runs (100 atoms): 192 to 328 s each on 16 vCPUs (AMD EPYC, Intel Xeon).", "r²SCAN optical spectrum in VASP, 4 runs (100 atoms): 498 to 1,010 s each on 16 vCPUs (AMD EPYC, Intel Xeon)."]}